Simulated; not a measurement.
{"formula": "Fr3VCl6·4H2O", "space_group": "Immm", "property": "relaxed structure and formation energy", "method": {"name": "r²SCAN+U (U = 1 eV on V)", "program": "dft", "known_error": "On oxides and halides with a U in our tests, it missed measured formation enthalpies by 0.03 eV per atom and volumes by 1% on average."}, "notes": ["DFT took every step of the relaxation. No distortion of lower symmetry was looked for, except any that an order of spins or orbitals brings, so the crystal may be unstable against one.", "The values with spin–orbit coupling rest on a further run, with no atom moved and the spins started along c. All the others leave it out.", "The hull is built from a list of measured and predicted phases of these elements, in the same method. Most of those were relaxed by a learned potential and then loosely by DFT, which in a few left the potential's cell as it was.", "The energies of the metals with a U, and of O₂, F₂ and Cl₂, each have a shift that is fitted to measured formation enthalpies.", "The formation energy leaves out zero-point energy, which matters with so much hydrogen.", "A label such as Fr1 counts that element's sites, in the structure's order.", "Our list of phases has no other structure of this formula, so none was compared.", "Nearly all the compounds of Fr from which the hull is built are copies of like elements' compounds, so a missing competing phase is likelier than usual.", "Francium has no stable isotope, so this crystal is radioactive.", "In our tests on five chlorides and bromides, the gap in r²SCAN with a U was up to 1.5 eV too narrow.", "r²SCAN+U can choose the wrong magnetic order, or give one to a crystal that really has none."], "caution": "Some of these results are doubtful; see the notes after them.", "values": {"formation_energy_eV_per_atom": -1.518, "energy_above_hull_meV_per_atom": 0, "band_gap_eV": 2.0, "gap_is_direct": true, "least_direct_gap_eV": 2.0, "density_g_per_cm3": 3.55, "volume_Å3_per_atom": 21.36, "magnetic_order": "ferromagnetic", "kind_of_order_is_decided_in_this_method": false, "net_moment_μB_per_formula_unit": 2.0, "formation_energy_with_spin_orbit_eV_per_atom": -1.517, "band_gap_with_spin_orbit_eV": 1.98, "dimensions_of_bonding": 3, "is_polar": false, "nearest_neighbours_Å": {"O–H": 0.99, "V–O": 1.99, "H–Cl": 2.07, "V–Cl": 2.38, "Fr–Cl": 3.53}, "neighbours": {"Fr1": "8 Cl (4 at 3.53 and 4 at 3.57 Å) [FrCl₈ cube]", "Fr2": "8 Cl (2 at 3.58, 4 at 3.75 and 2 at 3.86 Å) [FrCl₈ cube]", "V": "4 O at 1.99 Å and 2 Cl at 2.38 Å [VO₄Cl₂ octahedron]", "O": "2 H at 0.99 Å (107° apart) and 1 V at 1.99 Å", "H": "1 O at 0.99 Å, facing 1 Cl at 2.07 Å (O–H···Cl 166°)", "Cl1": "1 V at 2.38 Å and 4 Fr (2 at 3.57 and 2 at 3.86 Å)", "Cl2": "2 H at 2.07 Å (bonded to other atoms) and 4 Fr (1 at 3.53, 1 at 3.58 and 2 at 3.75 Å)"}, "lowest_mixture_of_other_formulas": [{"formula": "VCl3·6H2O", "space_group": "P2_1/c", "share_of_atoms": 0.667, "formation_energy_eV_per_atom": -1.211, "structure_is_from": "the Materials Project"}, {"formula": "FrCl", "space_group": "Pm-3m", "share_of_atoms": 0.227, "formation_energy_eV_per_atom": -2.158, "structure_is_by_analogy": true}, {"formula": "Fr3V2Cl9", "space_group": "P6_3/mmc", "share_of_atoms": 0.106, "formation_energy_eV_per_atom": -1.885, "structure_is_by_analogy": true}], "energy_above_that_mixture_meV_per_atom": -20}, "structure": {"cell": {"a": 6.093, "b": 8.5, "c": 18.152}, "sites": [["Fr", "2a", 0, 0, 0], ["Fr", "4j", 0.5, 0, 0.1861], ["V", "2c", 0.5, 0.5, 0], ["O", "8m", 0.2296, 0, 0.4217], ["H", "16o", 0.2001, 0.4061, 0.1003], ["Cl", "4h", 0, 0.2802, 0.5], ["Cl", "8l", 0, 0.2488, 0.1554]], "relaxed_in": "r²SCAN+U (U = 1 eV on V)", "before_relaxation": {"source": "a guess, made by putting other elements into another crystal's structure, with its cell estimated from like compounds, by learned potentials and a fit to DFT's volumes", "space_group": "Immm", "cell": {"a": 6.162, "b": 8.522, "c": 18.026}, "sites": [["Fr", "2a", 0, 0, 0], ["Fr", "4j", 0.5, 0, 0.1868], ["V", "2c", 0.5, 0.5, 0], ["O", "8m", 0.2284, 0, 0.4206], ["H", "16o", 0.2004, 0.4049, 0.1012], ["Cl", "4h", 0, 0.2819, 0.5], ["Cl", "8l", 0, 0.2465, 0.1551]]}}, "notes_on_the_results": {"notes": ["The lowest orders that were compared lie within 1 meV per magnetic atom of each other, so in this method the crystal would order only below about 10 K, if at all, unless other pairs of spins couple more strongly.", "The formation energy is relative to bcc Fr (a calculated form, as the solid has never been made), V's fitted energy, O₂'s fitted energy, H₂ molecules and Cl₂'s fitted energy.", "The relaxed crystal is itself among the listed phases, one built by analogy with a form of Cs₃VO₄H₈Cl₆.", "The magnetic order is undecided, since the lowest states are too close to rank with confidence.", "Occupations of the d shells' natural orbitals, out of 1 for each spin, with U = 1 eV on V: V, majority 0.99 × 2, 0.24 × 2, 0.14 and minority 0.22, 0.20, 0.10, 0.05 × 2.", "The electrons with a U may settle in several states, and this is the lowest that a search found in this cell.", "The band gap is direct, at the zone-boundary point k = (0, 0.5, 0.5). Both edges of the gap belong to the majority spin. The conduction bands are as low at the zone-boundary point k = (0, 0, 1), to within 0.01 eV. Here k is in the reciprocal axes of the conventional cell."]}, "run_times": {"relaxation_and_ground_state": ["r²SCAN+U single point, 8 runs (22 atoms): from 23 s (24 k-points, light settings) to 74 s (24 k-points, spin-polarised) on 4 vCPUs (Intel Xeon), summing to 6.5 min.", "r²SCAN+U single point, 7 runs (spin-polarised): from 19 s (22 atoms, 48 k-points, light settings) to 71 s (44 atoms, 36 k-points) on 16 vCPUs, summing to 4.7 min.", "r²SCAN+U search for the lowest filling of the orbitals, 2 runs (22 atoms, 9 k-points, spin-polarised, light settings): 23 to 82 s each on 4 vCPUs (Intel Xeon).", "r²SCAN+U relaxation (22 atoms, 24 k-points, spin-polarised, 7 steps): 2.8 min on 16 vCPUs (Intel Xeon).", "r²SCAN+U single point with band energies, 4 runs (22 atoms, spin-polarised): from 24 s (16 k-points, bands at 11 k-points) to 95 s (72 k-points, bands at 58 k-points) on 16 vCPUs (Intel Xeon), summing to 3.7 min.", "r²SCAN+U+SOC single point with band energies (22 atoms, 16 k-points, bands at 11 k-points): 2.4 min on 16 vCPUs (Intel Xeon).", "Together these used 4.2 vCPU-hours."]}}